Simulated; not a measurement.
{"formula": "Sc3ZrSb4", "space_group": "Cmmm", "property": "Bader charges", "method": {"name": "r²SCAN+rVV10, with Bader's analysis of the density", "program": "our DFT code", "known_error": "In our tests on over 100 crystals, our DFT code's and VASP's mean charges of an element differed by 0.01 e in the median, and by about 0.3 e at most, in perchlorates, where our DFT code's match a calculation with all the electrons."}, "notes": ["A Bader charge is not an oxidation state: in a salt it's usually smaller, and in an alloy it also counts how the atoms share the space.", "Our own script averages the atoms' charges, and gives any maximum of the density on a bond between two like atoms of a non-metal or metalloid to those atoms.", "Electrons between the atoms, as in an electride, count as an atom's unless the density has a maximum there.", "The values leave out spin–orbit coupling."], "values": {"mean_charges_e": {"Sc": 1.56, "Zr": 1.57, "Sb": -1.56}, "mean_basin_volumes_Å3": {"Sc": 12.2, "Zr": 16.2, "Sb": 36.7}}, "structure": {"cell": {"a": 8.275, "b": 11.688, "c": 4.126}, "sites": [["Sc", "2a", 0, 0, 0], ["Sc", "4f", 0.25, 0.25, 0.5], ["Zr", "2b", 0.5, 0, 0], ["Sb", "4h", 0.2491, 0, 0.5], ["Sb", "4i", 0, 0.2495, 0]], "relaxed_in": "r²SCAN+rVV10", "starting_structure": "a calculated one from the Alexandria database"}, "ground_state": {"method": "r²SCAN+rVV10", "program": "our DFT code", "energy_above_hull_meV_per_atom": 18, "magnetic_order": "none"}, "run_times": {"this_property": ["Our DFT code, r²SCAN+rVV10 single point with Bader charges (8 atoms, 432 k-points): 36 s on 4 vCPUs (AMD EPYC)."]}}